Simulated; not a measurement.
{"formula": "BaAuGeTe3", "space_group": "P2_1/m", "property": "Mössbauer parameters", "of": {"nucleus": "197Au"}, "method": {"name": "r²SCAN+rVV10", "program": "dft", "known_error": "Those of linear gold(I) were 11 to 38% too small, and those of square-planar gold(III) up to 1.9 mm/s off, most of all where the measured one is near zero."}, "notes": ["Spin–orbit coupling is left out, which can move the gradients at and beside Au and Te. In our tests it moved some heavy elements' by next to nothing, and Bi's in Bi₂Se₃ by over half.", "Where the asymmetry is near 1, the signs and Vzz's axis say little."], "values": {"sites": {"Au": {"isomer_shift_mm_per_s": null, "quadrupole_splitting_mm_per_s": -1.07, "Vzz_1e21_V_per_m2": -9.03, "asymmetry": 0.88, "Vzz_axis": "along b"}}}, "structure": {"cell": {"a": 9.034, "b": 4.361, "c": 9.756, "beta": 104.17}, "sites": [["Ba", "2e", 0.1801, 0.25, 0.249], ["Au", "2e", 0.0763, 0.25, 0.5744], ["Ge", "2e", 0.6572, 0.25, 0.1272], ["Te", "2e", 0.1239, 0.25, 0.8774], ["Te", "2e", 0.5521, 0.25, 0.8344], ["Te", "2e", 0.7447, 0.25, 0.4478]], "relaxed_in": "r²SCAN+rVV10", "starting_structure": "a calculated one from the Alexandria database"}, "ground_state": {"method": "r²SCAN+rVV10", "program": "dft", "energy_above_hull_meV_per_atom": 138, "magnetic_order": "none"}, "notes_on_the_results": {"notes": ["The parameters are for atoms at rest. Velocities are for the γ ray of 77.3 keV. The splitting has the sign of eQVzz, for the ground level's tabulated quadrupole moment Q of +547 mb (Stone, IAEA, INDC(NDS)-0833, 2021).", "At Au the isomer shift comes out as 0.00 mm/s.", "By Löwdin's projections in the DFT code, Au's d orbitals hold 9.70 electrons, and dxy + dx²−y² − (dxz + dyz)/2 − dz² is +0.02, with z along the axis of Vzz. These counts move charge from anions to cations, so they compare only between sites with like neighbours, and to about 0.03 electron. A positive imbalance makes Vzz more positive, but uneven p orbitals, which aren't counted, often outweigh it.", "The isomer shift is against a source in Pt, from the density at the nucleus by a straight line that is fitted to the measured shifts of 12 sites. It misses those by nearly a fifth of their range, so the shift isn't given as a value."]}, "run_times": {"this_property": ["r²SCAN+rVV10 single point with electric field gradients (12 atoms, 540 k-points): 29 s on 16 vCPUs (Intel Xeon).", "r²SCAN+rVV10 single point with electric field gradients on a coarser k-mesh as a check (12 atoms, 240 k-points): 53 s on 4 vCPUs (Intel Xeon).", "r²SCAN+rVV10 single point (12 atoms, 240 k-points): 47 s on 16 vCPUs (Intel Xeon).", "Together these used 24 vCPU-minutes."]}}